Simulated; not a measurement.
{"material": "amorphous SiO₂/largely crystalline HfO₂ with an oxide layer of U", "family": "dipole layers between amorphous silica and largely crystalline hafnia", "design": {"dopant": "U", "codopant": null, "share": 50}, "added_cations_1e14_per_cm2": {"U": 7.26}, "method": "Learned potentials made this structure. NEP89 quenched the two films, and PET-MAD relaxed them, and then, with every mass set to 25 u, melted the middle of the stack at 5000 K, held it at 3200 K for 4.5 ps, cooled it to 1400 K in 9 ps and then to 100 K, and relaxed it. r²SCAN at 500 eV (PAW, Γ point, dipole correction) then relaxed it for up to 12 steps, towards 0.12 eV/Å. Atoms tagged 0 stayed where the potentials put them, and those tagged 2 moved as one body. The undoped stacks' and crystalline oxides' values were calculated beforehand in the DFT code, with the same PAW files. A threshold shift is the vacuum step of a blank, which is the same stack with a layer of HfO₂, less this stack's.", "check_against_measurements": "This method missed its check: for six elements, differences between mean shifts were 0.32 V off, where 0.25 was allowed and predicting no change gives 0.44. That supports a large change's direction, and not its size. The other quantities are unchecked. No measured shift was compared for U.", "limits": "There is no silicon channel, gate metal or fixed charge, and the layer was put at the interface by hand. The potentials have no explicit long-range electrostatics. PET-MAD's energies favour large dipoles more than r²SCAN's do, so it probably exaggerates differences between layers. The slab's free faces can set its gap. The melt's height is fixed by an assumed volume for each oxide, which the added thickness mostly repeats.", "note": "This is one small glass. Its step scatters from glass to glass by 0.6 to 1.2 V, depending on the layer, so only the mean of many is a prediction. A state's shares are as the DFT code divides it among the atoms, and another division would give other shares.", "zero_of_the_shifts": "The blank only adds HfO₂ to HfO₂, which should shift nothing, yet its vacuum step lies 0.26 ± 0.05 V from that of the stack with no layer, for an unknown cause. So the zero of these shifts is unsure by about that much, and those from the blank were mostly more negative than the measured ones.", "threshold_shift_of_all_cells_V": {"mean": -0.264, "standard_error": 0.067, "cells": 119, "mean_from_the_stack_with_no_layer": -0.005}, "r2SCAN": {"vacuum_step_hafnia_less_silica_eV": -0.105, "slab_gap_eV": 0.343, "highest_filled_state_shares": {"O": 0.95, "Si": 0.0, "Hf": 0.05, "U": 0.0}, "lowest_empty_state_shares": {"O": 0.11, "Si": 0.0, "Hf": 0.0, "U": 0.89}, "threshold_shift_V": -0.442, "largest_force_left_eV_per_angstrom": 2.312, "dopants": {"U": {"effective_coordination_number": 4.07, "oxygen_bond_angstrom": 1.979, "share_of_its_oxygens_on_Si": 0.45, "share_of_its_oxygens_on_Hf": 0.18}}, "Si_O_Si_bridges": 40, "oxygens_on_one_Si": 16, "O_O_bonds": 0}, "structure_from_the_learned_potentials": {"cell_angstrom": [10.5, 10.5, 31.0], "elements": "O O Si Si O O O O O Si O O O Si Si Si O O Si O Si O O Si O Si O Si O O O O O O O Si Si O Si O Si Si Si O O O Si Si O Si O O O O Si O O Si O O O O O O Si O O O O O Si O Hf O O O O Hf Hf Hf O O O O O Hf O Hf O Hf O O O O Hf Hf O O Hf O O O Hf Hf Hf O O O O Hf O O Hf O O Hf Hf O O O O O O O O Hf O Hf O O O O Hf O O O Hf Hf O Hf O O Hf O U O U O O O O O O O O U O U O O O O O U O U O O O U O O O O U O", "tags": "01011100010100111110101100111011011000000010000101000001101110110101001122121222111121212111222212121112122211222112112212211112111212212221121211111111111111111111111111111111", "positions_angstrom": [[4.548, 9.423, 6.42], [9.86, 3.56, 9.438], [1.286, 8.733, 9.029], [0.73, 2.735, 9.82], [6.538, 1.913, 19.999], [3.576, 0.521, 10.635], [8.358, 1.677, 8.59], [8.595, 7.397, 7.884], [8.01, 4.345, 7.696], [4.386, 6.865, 10.342], [7.079, 8.586, 5.931], [9.207, 4.173, 12.156], [4.397, 6.359, 8.807], [4.321, 5.8, 7.311], [6.569, 7.428, 12.254], [4.321, 6.818, 17.541], [8.915, 8.633, 10.099], [6.966, 4.339, 10.846], [8.22, 5.248, 11.374], [0.946, 1.65, 8.572], [9.367, 7.304, 9.304], [2.76, 8.645, 8.342], [5.959, 1.206, 9.818], [2.703, 3.139, 14.005], [8.089, 6.135, 5.704], [7.242, 4.876, 6.351], [7.312, 8.854, 12.18], [4.412, 1.722, 9.932], [8.93, 0.681, 21.215], [6.336, 0.711, 5.448], [3.728, 8.304, 10.723], [3.589, 5.68, 11.094], [6.229, 2.314, 7.488], [2.952, 6.415, 14.026], [2.258, 4.133, 12.816], [0.662, 1.818, 6.962], [0.393, 9.435, 6.354], [3.767, 2.085, 8.422], [6.037, 2.273, 5.89], [2.039, 2.406, 6.386], [8.977, 3.139, 8.159], [6.831, 1.205, 8.488], [2.885, 9.637, 11.142], [0.237, 0.528, 6.056], [6.647, 10.227, 7.867], [4.456, 2.57, 5.749], [3.451, 2.866, 7.005], [8.779, 9.187, 11.605], [1.895, 8.942, 5.913], [2.198, 4.935, 11.428], [9.952, 2.892, 6.877], [6.951, 3.549, 5.379], [3.434, 4.455, 7.287], [9.718, 8.455, 5.761], [8.378, 7.651, 6.296], [4.652, 2.966, 10.961], [1.82, 3.89, 10.197], [3.227, 8.516, 6.768], [8.695, 0.311, 11.473], [1.163, 6.178, 11.727], [8.249, 8.223, 15.248], [3.613, 6.975, 6.44], [0.95, 1.99, 19.752], [5.924, 7.01, 10.813], [6.135, 9.835, 6.37], [8.911, 5.997, 10.131], [0.512, 7.299, 9.206], [7.761, 6.32, 12.493], [0.296, 9.447, 7.968], [5.799, 5.492, 6.744], [5.902, 3.563, 11.86], [1.444, 9.561, 10.369], [1.41, 0.079, 24.092], [5.245, 8.833, 23.612], [8.586, 5.716, 20.414], [0.041, 0.083, 25.564], [3.003, 0.06, 15.382], [9.247, 1.829, 25.192], [1.409, 7.079, 24.09], [9.247, 8.827, 25.194], [5.355, 4.528, 13.004], [5.614, 7.118, 18.381], [1.293, 0.378, 21.852], [10.268, 1.031, 13.58], [5.29, 7.082, 25.571], [4.736, 8.855, 21.538], [8.102, 0.079, 25.62], [4.957, 5.312, 21.486], [2.522, 1.829, 23.808], [7.058, 7.108, 19.793], [1.006, 5.063, 19.896], [1.205, 3.586, 21.976], [0.042, 7.082, 25.565], [8.101, 3.58, 25.619], [3.994, 8.828, 25.196], [6.658, 7.079, 24.097], [8.672, 0.055, 18.479], [10.494, 5.335, 23.607], [7.413, 10.493, 20.216], [7.77, 1.829, 23.808], [0.464, 7.569, 19.707], [6.496, 5.775, 15.323], [9.669, 8.67, 18.863], [1.409, 3.579, 24.091], [10.297, 5.361, 21.434], [8.101, 7.078, 25.621], [5.29, 0.081, 25.569], [7.77, 5.33, 23.808], [3.014, 1.719, 13.277], [10.376, 1.848, 21.562], [7.772, 8.828, 23.808], [5.29, 3.581, 25.571], [3.994, 5.328, 25.197], [1.209, 8.809, 14.83], [6.205, 5.092, 19.879], [3.995, 1.828, 25.198], [5.105, 1.895, 21.471], [5.928, 9.04, 19.975], [10.495, 8.833, 23.608], [5.244, 5.334, 23.613], [3.877, 3.53, 21.744], [0.041, 3.58, 25.563], [2.849, 3.58, 25.619], [6.328, 7.044, 21.792], [2.95, 8.867, 20.325], [7.662, 3.762, 20.325], [6.436, 3.606, 21.99], [6.659, 0.078, 24.097], [9.129, 2.021, 16.265], [5.65, 2.644, 17.12], [3.644, 2.027, 19.642], [2.85, 0.079, 25.619], [2.373, 3.61, 20.298], [10.494, 1.834, 23.606], [2.523, 8.829, 23.804], [6.36, 0.121, 22.002], [9.246, 5.329, 25.193], [6.658, 3.58, 24.097], [5.243, 1.834, 23.613], [2.262, 6.909, 20.258], [0.334, 8.117, 17.03], [2.849, 7.079, 25.618], [2.383, 0.287, 20.165], [2.522, 5.329, 23.806], [1.12, 7.545, 13.329], [0.688, 0.401, 16.468], [8.702, 6.667, 15.953], [1.478, 2.649, 14.968], [0.356, 1.962, 11.183], [10.003, 8.667, 12.506], [5.445, 7.462, 13.368], [4.302, 5.236, 17.087], [4.269, 7.53, 16.068], [3.829, 7.003, 21.685], [10.39, 6.458, 14.364], [9.018, 2.139, 12.161], [3.214, 10.284, 17.953], [3.977, 3.138, 17.354], [0.812, 10.047, 18.859], [2.879, 7.298, 18.171], [8.385, 8.621, 20.364], [9.142, 5.071, 16.561], [8.967, 2.877, 18.921], [4.742, 5.929, 14.654], [1.181, 6.769, 22.002], [1.942, 9.148, 17.215], [2.248, 3.457, 17.802], [6.976, 2.414, 12.462], [8.33, 7.364, 18.028], [1.55, 0.572, 14.354], [3.911, 0.269, 21.556], [3.795, 3.729, 15.06], [3.535, 5.225, 19.899], [2.41, 9.45, 12.675], [10.013, 1.643, 17.802], [9.194, 3.555, 21.618]]}, "structure_after_r2SCAN": {"cell_angstrom": [10.5, 10.5, 31.0], "elements": "O O Si Si O O O O O Si O O O Si Si Si O O Si O Si O O Si O Si O Si O O O O O O O Si Si O Si O Si Si Si O O O Si Si O Si O O O O Si O O Si O O O O O O Si O O O O O Si O Hf O O O O Hf Hf Hf O O O O O Hf O Hf O Hf O O O O Hf Hf O O Hf O O O Hf Hf Hf O O O O Hf O O Hf O O Hf Hf O O O O O O O O Hf O Hf O O O O Hf O O O Hf Hf O Hf O O Hf O U O U O O O O O O O O U O U O O O O O U O U O O O U O O O O U O", "tags": "01011100010100111110101100111011011000000010000101000001101110110101001122121222111121212111222212121112122211222112112212211112111212212221121211111111111111111111111111111111", "positions_angstrom": [[4.548, 9.423, 6.42], [9.842, 3.539, 9.444], [1.286, 8.733, 9.029], [0.689, 2.707, 9.835], [6.036, 1.653, 20.077], [3.556, 0.478, 10.637], [8.358, 1.677, 8.59], [8.595, 7.397, 7.884], [8.01, 4.345, 7.696], [4.378, 6.844, 10.345], [7.079, 8.586, 5.931], [9.161, 4.013, 11.993], [4.397, 6.359, 8.807], [4.321, 5.8, 7.311], [6.598, 7.278, 12.321], [3.987, 6.264, 17.648], [8.924, 8.576, 10.18], [6.861, 4.336, 10.724], [8.187, 5.132, 11.263], [0.946, 1.65, 8.572], [9.367, 7.291, 9.309], [2.76, 8.645, 8.342], [5.94, 1.179, 9.806], [2.534, 3.025, 13.909], [8.089, 6.135, 5.704], [7.242, 4.876, 6.351], [7.355, 8.695, 12.301], [4.388, 1.671, 9.916], [8.504, 0.426, 21.133], [6.336, 0.711, 5.448], [3.724, 8.283, 10.734], [3.56, 5.66, 11.068], [6.229, 2.314, 7.488], [2.865, 6.362, 13.891], [2.344, 3.969, 12.648], [0.662, 1.818, 6.962], [0.393, 9.435, 6.354], [3.767, 2.085, 8.422], [6.037, 2.273, 5.89], [2.039, 2.406, 6.386], [8.977, 3.139, 8.159], [6.831, 1.205, 8.488], [2.871, 9.6, 11.169], [0.237, 0.528, 6.056], [6.647, 10.227, 7.867], [4.456, 2.57, 5.749], [3.451, 2.866, 7.005], [8.801, 9.098, 11.7], [1.895, 8.942, 5.913], [2.158, 4.92, 11.362], [9.952, 2.892, 6.877], [6.951, 3.549, 5.379], [3.434, 4.455, 7.287], [9.718, 8.455, 5.761], [8.378, 7.651, 6.296], [4.618, 2.898, 10.97], [1.784, 3.878, 10.136], [3.227, 8.516, 6.768], [8.69, 0.231, 11.602], [1.092, 6.088, 11.767], [7.82, 7.962, 15.263], [3.613, 6.975, 6.44], [0.438, 1.778, 19.836], [5.897, 6.985, 10.876], [6.135, 9.835, 6.37], [8.887, 5.951, 10.074], [0.512, 7.299, 9.206], [7.775, 6.138, 12.474], [0.296, 9.447, 7.968], [5.799, 5.492, 6.744], [5.931, 3.463, 11.776], [1.435, 9.522, 10.398], [0.916, -0.173, 24.18], [4.751, 8.582, 23.7], [8.149, 5.447, 20.506], [-0.453, -0.169, 25.652], [3.002, 0.859, 15.934], [8.753, 1.577, 25.28], [0.915, 6.828, 24.178], [8.753, 8.576, 25.282], [5.394, 4.365, 13.0], [5.157, 6.799, 18.542], [0.808, 0.118, 21.915], [9.995, 0.812, 13.727], [4.796, 6.83, 25.659], [4.279, 8.564, 21.631], [7.608, -0.173, 25.708], [4.467, 5.048, 21.598], [2.028, 1.577, 23.896], [6.615, 6.809, 19.905], [0.523, 4.86, 19.965], [0.723, 3.341, 22.021], [-0.452, 6.83, 25.653], [7.607, 3.328, 25.707], [3.5, 8.576, 25.284], [6.164, 6.828, 24.185], [8.156, -0.197, 18.462], [10.0, 5.083, 23.695], [6.893, 10.26, 20.272], [7.276, 1.578, 23.896], [0.282, 7.539, 19.263], [6.468, 5.42, 15.399], [9.108, 8.497, 18.861], [0.915, 3.328, 24.179], [9.826, 5.039, 21.557], [7.607, 6.827, 25.709], [4.796, -0.171, 25.657], [7.276, 5.078, 23.896], [2.858, 1.47, 13.418], [9.88, 1.598, 21.684], [7.278, 8.577, 23.896], [4.796, 3.329, 25.659], [3.5, 5.077, 25.285], [1.608, 8.796, 15.07], [5.752, 4.83, 20.019], [3.5, 1.576, 25.286], [4.616, 1.63, 21.579], [5.491, 8.754, 20.068], [10.001, 8.582, 23.696], [4.75, 5.082, 23.701], [3.37, 3.249, 21.787], [-0.453, 3.329, 25.651], [2.355, 3.328, 25.707], [5.837, 6.799, 21.865], [2.513, 8.595, 20.36], [7.175, 3.472, 20.426], [5.926, 3.331, 22.073], [6.165, -0.174, 24.185], [8.875, 1.824, 16.457], [5.276, 2.142, 17.121], [3.139, 1.687, 19.717], [2.356, -0.173, 25.707], [1.904, 3.366, 20.332], [10.0, 1.582, 23.694], [2.029, 8.578, 23.892], [5.905, -0.121, 22.059], [8.752, 5.077, 25.281], [6.164, 3.328, 24.185], [4.749, 1.583, 23.701], [1.792, 6.639, 20.337], [-0.35, 8.091, 16.836], [2.354, 6.827, 25.706], [1.92, 0.006, 20.312], [2.028, 5.078, 23.894], [1.213, 7.508, 13.382], [0.52, 0.285, 16.401], [8.383, 6.449, 15.924], [1.108, 2.654, 14.674], [0.333, 1.92, 11.216], [10.053, 8.598, 12.602], [5.505, 7.193, 13.483], [4.062, 4.661, 17.364], [4.179, 6.876, 16.118], [3.322, 6.75, 21.789], [10.46, 6.598, 14.492], [9.146, 1.984, 12.495], [2.762, 9.714, 17.996], [3.581, 2.574, 17.326], [0.236, 9.987, 18.832], [2.508, 6.824, 18.086], [7.972, 8.355, 20.4], [9.116, 4.972, 16.572], [8.461, 2.64, 18.981], [4.704, 5.603, 14.61], [0.605, 6.59, 21.961], [1.402, 8.64, 17.423], [1.832, 2.964, 17.755], [7.044, 2.354, 12.332], [7.897, 7.07, 18.04], [1.524, 0.518, 14.73], [3.424, -0.022, 21.68], [3.564, 3.612, 15.007], [3.05, 4.99, 20.024], [2.425, 9.363, 12.716], [9.641, 1.38, 18.024], [8.68, 3.267, 21.729]]}, "run_times": ["melt and quench of 2 cells with the learned potential PET-MAD, 64 runs (176 atoms): 2,322 to 5,152 s each on 4 vCPUs (AMD EPYC, Intel Xeon).", "r²SCAN relaxation, 127 runs (176 atoms): 468 to 9,899 s each on 16 vCPUs (AMD EPYC, Intel Xeon).", "HSE06 single point, 4 runs (176 atoms): 691 to 1,403 s each on 16 vCPUs (AMD EPYC, Intel Xeon)."]}